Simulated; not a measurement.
{"formula": "ZnVP2O7", "space_group": "P-1", "property": "magnetic ordering temperature, exchange couplings and magnons", "method": {"name": "r²SCAN+U (U = 1 eV on V) fit to collinear orders' energies, with a classical Monte Carlo", "program": "The DFT code and UppASD 6.0.2", "known_error": "On oxides and fluorides with a U it was mostly too low, and came within a quarter of the measured ordering temperature for 7 of 9 in our first test but only 1 of 11 in a second, where it gave 0.1 to 2 times the measured one, and it was far too high for a ferromagnetic iodide."}, "notes": ["These values belong to the calculated collinear order, which may well not be the real one, and another order would have others.", "The couplings are from the energies of collinear orders, with the relaxed crystal held. 21 runs were made, in cells of up to 44 atoms. The k-meshes have 20 to 40 points.", "The model leaves out anisotropy, which can hold a collinear order against a small gain.", "The Curie–Weiss temperature is much rougher than an ordering temperature, and can have the wrong sign where couplings compete.", "A coupling's neighbours are the number of such pairs that an atom of its first site has, on average.", "With the same couplings, quantum spins S would have mean-field and Curie–Weiss temperatures (S + 1)/S times as large as these classical ones.", "With a U the couplings and magnons may still be too strong. Classical spins order too low, which can hide that in the temperature.", "The remaining notes are on the crystal's structure and ground state.", "In our tests on oxides, the gap in r²SCAN with a U missed measured ones by 0.5 eV on average, and was about as often too wide as too narrow.", "r²SCAN+U can choose the wrong magnetic order, or give one to a crystal that really has none."], "caution": "Some of these results are doubtful; see the notes after them.", "structure": {"cell": {"a": 5.178, "b": 6.561, "c": 7.709, "alpha": 78.57, "beta": 85.08, "gamma": 71.99}, "sites": [["Zn", "2i", 0.1784, 0.3437, 0.3701], ["V", "2i", 0.1622, 0.8409, 0.8529], ["P", "2i", 0.3066, 0.8078, 0.4251], ["P", "2i", 0.2763, 0.3125, 0.8737], ["O", "2i", 0.1403, 0.6495, 0.4329], ["O", "2i", 0.1538, 0.0381, 0.338], ["O", "2i", 0.0881, 0.547, 0.8233], ["O", "2i", 0.1109, 0.1528, 0.9187], ["O", "2i", 0.4832, 0.2887, 0.0041], ["O", "2i", 0.5792, 0.7311, 0.3152], ["O", "2i", 0.419, 0.7953, 0.6068]], "relaxed_in": "r²SCAN+U (U = 1 eV on V)", "starting_structure": "a calculated one from the Materials Project"}, "values": {"neel_temperature_K": null, "mean_field_temperature_K": null, "curie_weiss_temperature_K": -12, "model_keeps_the_order": false, "magnon_bandwidth_meV": null, "mean_spins_with_what_they_induce_μB": {"V": 3.0}, "chief_couplings": [{"pair": "V–V", "distance_Å": 3.37, "neighbours": 1, "spins": "opposed", "J_meV": -2.73}, {"pair": "V–V", "distance_Å": 5.01, "neighbours": 1, "spins": "opposed", "J_meV": -0.3}, {"pair": "V–V", "distance_Å": 5.43, "neighbours": 1, "spins": "opposed", "J_meV": -0.39}, {"pair": "V–V", "distance_Å": 5.63, "neighbours": 1, "spins": "opposed", "J_meV": 0.11}, {"pair": "V–V", "distance_Å": 6.56, "neighbours": 2, "spins": "parallel", "J_meV": 0.09}]}, "ground_state": {"method": "r²SCAN+U", "program": "dft", "energy_above_hull_meV_per_atom": 21, "magnetic_order": "antiferromagnetic"}, "notes_on_the_results": {"notes": ["They are fitted to E = −Σ J e·e over pairs of unit vectors, so a positive J favours parallel spins. There are 9 couplings, out to 7.0 Å, which take in those of longer bonds. Of the couplings, 4 are too small to tell from none, and taken as none. The fit has no separate term for one bond within that reach, at 6.85 Å, so its coupling is either missing or taken in by others. The fit misses the energies by 0.02 meV per spin, where those energies span 3.4 meV per spin. One of the orders lies 0.10 meV per spin below the calculated order.", "All of one atom's couplings add up to: V +3.50 meV. In such a sum each counts as positive where it favours this order. In the model, parallel spins lie 3.3 meV per spin above this order, with the structure held.", "Cooled in UppASD, the model ends in another collinear order, 0.11 meV per spin below this order. That gain is 5.8% of the cooled state's energy. In that state the V–V pairs at 5.63 Å that are opposed in this order have a mean cosine of +1.00.", "In a classical Monte Carlo (UppASD) the cooled state orders at 4.7 K, against 14 K in mean field. Since that state isn't the collinear order that was calculated, neither of its temperatures is given as a value.", "The remaining notes are on the crystal's structure and ground state.", "The crystal's relaxation moved far from the starting structure.", "Another structure of this formula, one from the Materials Project in space group P2_1/c, lies 8 meV per atom below the crystal."]}, "run_times": {"this_property": ["r²SCAN+U single point, 21 runs (spin-polarised): from 7 s (22 atoms, 40 k-points) to 23 s (44 atoms, 24 k-points) on 16 vCPUs, summing to 6.0 min.", "UppASD, classical Heisenberg Monte Carlo temperature scan with the model's ground state (2 spins and 6 couplings per cell, supercells of some thousands of spins): 25 s on 16 vCPUs (Intel Xeon).", "Together these used 1.7 vCPU-hours."]}}